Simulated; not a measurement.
{"formula": "LuWO4Cl", "space_group": "P-1", "property": "spin–orbit splittings at the band edges", "method": {"name": "r²SCAN with spin–orbit coupling", "program": "dft", "known_error": "In our tests on 11 semiconductors with no atom heavier than tellurium, r²SCAN's split-off energies were typically 5% under the measured ones (in Carrier and Wei, arXiv:cond-mat/0403409), while its gaps are usually too narrow, and its spin splittings have had only one test against measurement (Sakano et al., arXiv:1205.3005)."}, "notes": ["The bands, and so the gap, were made self-consistent with spin–orbit coupling, with no atom moved.", "The crystal has an inversion, which with time reversal keeps every level twofold, so no band's spins are split.", "r²SCAN puts lutetium's filled 4f level too high, so it may form the valence top here or mix into it, where a real crystal's doesn't.", "Coordinates of k are in the reciprocal axes of the conventional cell.", "The remaining notes are on the crystal's structure and ground state.", "In a wide-gap oxide of Ti, V, Nb, Ta, Mo or W, the gap in r²SCAN is typically 0 to 15% below the measured edge of absorption, by our tests."], "structure": {"cell": {"a": 5.891, "b": 6.51, "c": 6.862, "alpha": 73.56, "beta": 76.96, "gamma": 70.64}, "sites": [["Lu", "2i", 0.2422, 0.2008, 0.3679], ["W", "2i", 0.3814, 0.3561, 0.7644], ["O", "2i", 0.0909, 0.5218, 0.701], ["O", "2i", 0.3594, 0.252, 0.0319], ["O", "2i", 0.4182, 0.4749, 0.3116], ["O", "2i", 0.4746, 0.1294, 0.6313], ["Cl", "2i", -0.0015, 0.0329, 0.7293]], "relaxed_in": "r²SCAN", "starting_structure": "a calculated one from the Materials Project"}, "values": {"r²SCAN_gap_without_the_coupling_eV": 3.87, "r²SCAN_gap_with_the_coupling_eV": 3.84, "valence_top_at": "zone-boundary point k = (0, 0.5, 0)", "conduction_bottom_at": "zone-boundary point k = (0, 0, 0.5)", "valence_spin_splitting_meV": 0, "valence_spin_splitting_coefficient_α_eV_Å": 0, "conduction_spin_splitting_meV": 0, "conduction_spin_splitting_coefficient_α_eV_Å": 0}, "ground_state": {"method": "r²SCAN", "program": "dft", "energy_above_hull_meV_per_atom": 0, "magnetic_order": "none"}, "notes_on_the_results": {"notes": ["Without the coupling, neither edge is a threefold level that lies clear of the other bands, so no split-off energy is given."]}, "run_times": {"this_property": ["r²SCAN+SOC single point with band energies (14 atoms, 48 k-points, with a search for the band edges over many further k-points): 14 s on 16 vCPUs (AMD EPYC)."]}}